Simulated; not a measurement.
{"series": "Monolayers of α-In₂Se₃'s type, with S–Al–Se–X–S from the bottom", "what_changes": "the element X", "about": "These values are gathered from the members' own records, and the series may have further members that aren't given here. A pair of members is compared in the methods that have both. The methods disagree on it if two put it in opposite orders, each by more than any stated margin, and it's otherwise too close to tell if one is within that margin. Signs are counted likewise. A percentage is null where the mean size is within the margin. Agreement between methods doesn't show that they're right.", "quantities": [{"quantity": "the size of the polarisation, in pC/m", "methods_and_checks": ["Plane-wave PAW DFT in VASP, for free-standing layers with static nuclei, each in its method's own structure. Any values in HSE06 or the RPA are instead single points on the r²SCAN+rVV10 structures. Each layer's type of structure is assumed, and it may never have been made in that form. The cell is hexagonal, with 5 atoms. In the polar form the planes are stacked as AbBcA from the bottom, so that the lower metal is fourfold and the upper one sixfold, and reversal swaps those. The polar shift is the middle anion's height over the metals' mean. A metal counts as sixfold if its second distance to that anion is under 1.38 times its first, unless both metals' are over 1.3 times and they have slid over 0.3 of the lattice constant from the stacking AbCaB. The barrier is the top of the path over the polar form, with that form's lattice held. Polarisations, energies and gaps weren't checked against measurements. r²SCAN+rVV10's polar displacements are 21% off those measured in bulk crystals."], "members": [{"member": "AlGaS₂Se (S–Al–Se–Ga–S from the bottom)", "note": "In r²SCAN+rVV10, r²SCAN, PBEsol and LDA another form lies lower. Its two polarities differ, and r²SCAN+rVV10's barrier back is 355 meV. In r²SCAN+rVV10 and PBEsol its energies are single points with 18×18 k-points, which is finer than in most cases. Its own record lists a doubt.", "r²SCAN+rVV10": 15.37, "r²SCAN": 15.25, "PBEsol": 13.73, "LDA": 13.97, "HSE06": 15.49}, {"member": "AlInS₂Se (S–Al–Se–In–S from the bottom)", "note": "In r²SCAN+rVV10, r²SCAN, PBEsol and LDA another form lies lower. In PBEsol and LDA its path has a deeper well, and so a climb that is greater than the barrier. Its two polarities differ, and r²SCAN+rVV10's barrier back is 38 meV.", "r²SCAN+rVV10": 16.72, "r²SCAN": 16.54, "PBEsol": 14.89, "LDA": 15.2, "HSE06": 16.84}, {"member": "Al₂S₂Se (S–Al–Se–Al–S from the bottom)", "note": "In r²SCAN+rVV10, r²SCAN, PBEsol and LDA another form lies lower. In PBEsol and LDA its path has a deeper well, and so a climb that is greater than the barrier.", "r²SCAN+rVV10": 19.16, "r²SCAN": 19.12, "PBEsol": 17.52, "LDA": 17.75, "HSE06": 19.28}], "agreement": {"margin": 0.1, "all methods": {"on_each_member's_sign": {"agree": 3, "disagree": 0}, "on_each_pair's_order": {"agree": 3, "disagree": 0}}, "r²SCAN against r²SCAN+rVV10": {"on_each_member's_sign": {"agree": 3, "disagree": 0}, "on_each_pair's_order": {"agree": 3, "disagree": 0}, "mean_difference": -0.113, "mean_absolute_difference_as_percent_of_the_mean_size": 0.7, "mean_absolute_difference_in_changes_between_members_as_percent_of_their_mean_size": 3.7}, "PBEsol against r²SCAN+rVV10": {"on_each_member's_sign": {"agree": 3, "disagree": 0}, "on_each_pair's_order": {"agree": 3, "disagree": 0}, "mean_difference": -1.7, "mean_absolute_difference_as_percent_of_the_mean_size": 10.0, "mean_absolute_difference_in_changes_between_members_as_percent_of_their_mean_size": 5.0}, "LDA against r²SCAN+rVV10": {"on_each_member's_sign": {"agree": 3, "disagree": 0}, "on_each_pair's_order": {"agree": 3, "disagree": 0}, "mean_difference": -1.44, "mean_absolute_difference_as_percent_of_the_mean_size": 8.4, "mean_absolute_difference_in_changes_between_members_as_percent_of_their_mean_size": 3.2}, "HSE06 against r²SCAN+rVV10": {"on_each_member's_sign": {"agree": 3, "disagree": 0}, "on_each_pair's_order": {"agree": 3, "disagree": 0}, "mean_difference": 0.12, "mean_absolute_difference_as_percent_of_the_mean_size": 0.7, "mean_absolute_difference_in_changes_between_members_as_percent_of_their_mean_size": 0.0}}}, {"quantity": "the barrier to uniform reversal with the lattice held, in meV per cell", "methods_and_checks": ["Plane-wave PAW DFT in VASP, for free-standing layers with static nuclei, each in its method's own structure. Any values in HSE06 or the RPA are instead single points on the r²SCAN+rVV10 structures. Each layer's type of structure is assumed, and it may never have been made in that form. The cell is hexagonal, with 5 atoms. In the polar form the planes are stacked as AbBcA from the bottom, so that the lower metal is fourfold and the upper one sixfold, and reversal swaps those. The polar shift is the middle anion's height over the metals' mean. A metal counts as sixfold if its second distance to that anion is under 1.38 times its first, unless both metals' are over 1.3 times and they have slid over 0.3 of the lattice constant from the stacking AbCaB. The barrier is the top of the path over the polar form, with that form's lattice held. Polarisations, energies and gaps weren't checked against measurements. r²SCAN+rVV10's polar displacements are 21% off those measured in bulk crystals."], "members": [{"member": "AlGaS₂Se (S–Al–Se–Ga–S from the bottom)", "note": "In r²SCAN+rVV10, r²SCAN, PBEsol and LDA another form lies lower. Its two polarities differ, and r²SCAN+rVV10's barrier back is 355 meV. In r²SCAN+rVV10 and PBEsol its energies are single points with 18×18 k-points, which is finer than in most cases. Its own record lists a doubt.", "r²SCAN+rVV10": 10.52, "r²SCAN": 15.71, "PBEsol": 1.61, "HSE06": 6.85}, {"member": "AlInS₂Se (S–Al–Se–In–S from the bottom)", "note": "In r²SCAN+rVV10, r²SCAN, PBEsol and LDA another form lies lower. In PBEsol and LDA its path has a deeper well, and so a climb that is greater than the barrier. Its two polarities differ, and r²SCAN+rVV10's barrier back is 38 meV.", "r²SCAN+rVV10": 186.82, "r²SCAN": 204.22, "PBEsol": 23.3, "LDA": 20.99, "HSE06": 126.77}, {"member": "Al₂S₂Se (S–Al–Se–Al–S from the bottom)", "note": "In r²SCAN+rVV10, r²SCAN, PBEsol and LDA another form lies lower. In PBEsol and LDA its path has a deeper well, and so a climb that is greater than the barrier.", "r²SCAN+rVV10": 80.29, "r²SCAN": 94.36, "PBEsol": 36.8, "LDA": 37.16, "HSE06": 71.78}], "agreement": {"margin": 0.5, "all methods": {"on_each_member's_sign": {"agree": 3, "disagree": 0}, "on_each_pair's_order": {"agree": 2, "disagree": 1}}, "r²SCAN against r²SCAN+rVV10": {"on_each_member's_sign": {"agree": 3, "disagree": 0}, "on_each_pair's_order": {"agree": 3, "disagree": 0}, "mean_difference": 12.2, "mean_absolute_difference_as_percent_of_the_mean_size": 13.2, "mean_absolute_difference_in_changes_between_members_as_percent_of_their_mean_size": 6.9}, "PBEsol against r²SCAN+rVV10": {"on_each_member's_sign": {"agree": 3, "disagree": 0}, "on_each_pair's_order": {"agree": 2, "disagree": 1}, "mean_difference": -72.0, "mean_absolute_difference_as_percent_of_the_mean_size": 77.8, "mean_absolute_difference_in_changes_between_members_as_percent_of_their_mean_size": 87.7}, "HSE06 against r²SCAN+rVV10": {"on_each_member's_sign": {"agree": 3, "disagree": 0}, "on_each_pair's_order": {"agree": 3, "disagree": 0}, "mean_difference": -24.1, "mean_absolute_difference_as_percent_of_the_mean_size": 26.0, "mean_absolute_difference_in_changes_between_members_as_percent_of_their_mean_size": 32.0}, "LDA against r²SCAN+rVV10": {"on_each_member's_sign": {"agree": 2, "disagree": 0}, "on_each_pair's_order": {"agree": 0, "disagree": 1}, "mean_difference": -104.0, "mean_absolute_difference_as_percent_of_the_mean_size": 78.2, "mean_absolute_difference_in_changes_between_members_as_percent_of_their_mean_size": 115.2}}}, {"quantity": "the energy with sixfold metals and the middle anion centred (AbCaB) over the polar form's, on that form's lattice, in meV per cell", "methods_and_checks": ["Plane-wave PAW DFT in VASP, for free-standing layers with static nuclei, each in its method's own structure. Any values in HSE06 or the RPA are instead single points on the r²SCAN+rVV10 structures. Each layer's type of structure is assumed, and it may never have been made in that form. The cell is hexagonal, with 5 atoms. In the polar form the planes are stacked as AbBcA from the bottom, so that the lower metal is fourfold and the upper one sixfold, and reversal swaps those. The polar shift is the middle anion's height over the metals' mean. A metal counts as sixfold if its second distance to that anion is under 1.38 times its first, unless both metals' are over 1.3 times and they have slid over 0.3 of the lattice constant from the stacking AbCaB. The barrier is the top of the path over the polar form, with that form's lattice held. Polarisations, energies and gaps weren't checked against measurements. r²SCAN+rVV10's polar displacements are 21% off those measured in bulk crystals."], "members": [{"member": "AlGaS₂Se (S–Al–Se–Ga–S from the bottom)", "note": "In r²SCAN+rVV10, r²SCAN, PBEsol and LDA another form lies lower. Its two polarities differ, and r²SCAN+rVV10's barrier back is 355 meV. In r²SCAN+rVV10 and PBEsol its energies are single points with 18×18 k-points, which is finer than in most cases. Its own record lists a doubt.", "r²SCAN+rVV10": 54.56, "r²SCAN": 98.69, "PBEsol": -108.69, "LDA": -115.44, "HSE06": 57.93}, {"member": "AlInS₂Se (S–Al–Se–In–S from the bottom)", "note": "In r²SCAN+rVV10, r²SCAN, PBEsol and LDA another form lies lower. In PBEsol and LDA its path has a deeper well, and so a climb that is greater than the barrier. Its two polarities differ, and r²SCAN+rVV10's barrier back is 38 meV.", "r²SCAN+rVV10": 161.46, "r²SCAN": 211.34, "PBEsol": -21.92, "LDA": -33.93, "HSE06": 166.42}, {"member": "Al₂S₂Se (S–Al–Se–Al–S from the bottom)", "note": "In r²SCAN+rVV10, r²SCAN, PBEsol and LDA another form lies lower. In PBEsol and LDA its path has a deeper well, and so a climb that is greater than the barrier.", "r²SCAN+rVV10": 109.91, "r²SCAN": 149.02, "PBEsol": -48.52, "LDA": -51.28, "HSE06": 109.77}], "agreement": {"margin": 0.5, "all methods": {"on_each_member's_sign": {"agree": 0, "disagree": 3}, "on_each_pair's_order": {"agree": 3, "disagree": 0}}, "r²SCAN against r²SCAN+rVV10": {"on_each_member's_sign": {"agree": 3, "disagree": 0}, "on_each_pair's_order": {"agree": 3, "disagree": 0}, "mean_difference": 44.4, "mean_absolute_difference_as_percent_of_the_mean_size": 40.8, "mean_absolute_difference_in_changes_between_members_as_percent_of_their_mean_size": 10.1}, "PBEsol against r²SCAN+rVV10": {"on_each_member's_sign": {"agree": 0, "disagree": 3}, "on_each_pair's_order": {"agree": 3, "disagree": 0}, "mean_difference": -168.0, "mean_absolute_difference_as_percent_of_the_mean_size": 155.0, "mean_absolute_difference_in_changes_between_members_as_percent_of_their_mean_size": 23.3}, "LDA against r²SCAN+rVV10": {"on_each_member's_sign": {"agree": 0, "disagree": 3}, "on_each_pair's_order": {"agree": 3, "disagree": 0}, "mean_difference": -176.0, "mean_absolute_difference_as_percent_of_the_mean_size": 161.6, "mean_absolute_difference_in_changes_between_members_as_percent_of_their_mean_size": 32.0}, "HSE06 against r²SCAN+rVV10": {"on_each_member's_sign": {"agree": 3, "disagree": 0}, "on_each_pair's_order": {"agree": 3, "disagree": 0}, "mean_difference": 2.73, "mean_absolute_difference_as_percent_of_the_mean_size": 2.6, "mean_absolute_difference_in_changes_between_members_as_percent_of_their_mean_size": 4.8}}}, {"quantity": "the polar shift, in Å", "methods_and_checks": ["Plane-wave PAW DFT in VASP, for free-standing layers with static nuclei, each in its method's own structure. Any values in HSE06 or the RPA are instead single points on the r²SCAN+rVV10 structures. Each layer's type of structure is assumed, and it may never have been made in that form. The cell is hexagonal, with 5 atoms. In the polar form the planes are stacked as AbBcA from the bottom, so that the lower metal is fourfold and the upper one sixfold, and reversal swaps those. The polar shift is the middle anion's height over the metals' mean. A metal counts as sixfold if its second distance to that anion is under 1.38 times its first, unless both metals' are over 1.3 times and they have slid over 0.3 of the lattice constant from the stacking AbCaB. The barrier is the top of the path over the polar form, with that form's lattice held. Polarisations, energies and gaps weren't checked against measurements. r²SCAN+rVV10's polar displacements are 21% off those measured in bulk crystals."], "members": [{"member": "AlGaS₂Se (S–Al–Se–Ga–S from the bottom)", "note": "In r²SCAN+rVV10, r²SCAN, PBEsol and LDA another form lies lower. Its two polarities differ, and r²SCAN+rVV10's barrier back is 355 meV. In r²SCAN+rVV10 and PBEsol its energies are single points with 18×18 k-points, which is finer than in most cases. Its own record lists a doubt.", "r²SCAN+rVV10": 0.314, "r²SCAN": 0.313, "PBEsol": 0.329, "LDA": 0.329}, {"member": "AlInS₂Se (S–Al–Se–In–S from the bottom)", "note": "In r²SCAN+rVV10, r²SCAN, PBEsol and LDA another form lies lower. In PBEsol and LDA its path has a deeper well, and so a climb that is greater than the barrier. Its two polarities differ, and r²SCAN+rVV10's barrier back is 38 meV.", "r²SCAN+rVV10": 0.249, "r²SCAN": 0.249, "PBEsol": 0.265, "LDA": 0.266}, {"member": "Al₂S₂Se (S–Al–Se–Al–S from the bottom)", "note": "In r²SCAN+rVV10, r²SCAN, PBEsol and LDA another form lies lower. In PBEsol and LDA its path has a deeper well, and so a climb that is greater than the barrier.", "r²SCAN+rVV10": 0.331, "r²SCAN": 0.331, "PBEsol": 0.347, "LDA": 0.345}], "agreement": {"margin": 0.01, "all methods": {"on_each_member's_sign": {"agree": 3, "disagree": 0}, "on_each_pair's_order": {"agree": 3, "disagree": 0}}, "r²SCAN against r²SCAN+rVV10": {"on_each_member's_sign": {"agree": 3, "disagree": 0}, "on_each_pair's_order": {"agree": 3, "disagree": 0}, "mean_difference": -0.000333, "mean_absolute_difference_as_percent_of_the_mean_size": 0.1, "mean_absolute_difference_in_changes_between_members_as_percent_of_their_mean_size": 1.2}, "PBEsol against r²SCAN+rVV10": {"on_each_member's_sign": {"agree": 3, "disagree": 0}, "on_each_pair's_order": {"agree": 3, "disagree": 0}, "mean_difference": 0.0157, "mean_absolute_difference_as_percent_of_the_mean_size": 5.3, "mean_absolute_difference_in_changes_between_members_as_percent_of_their_mean_size": 1.2}, "LDA against r²SCAN+rVV10": {"on_each_member's_sign": {"agree": 3, "disagree": 0}, "on_each_pair's_order": {"agree": 3, "disagree": 0}, "mean_difference": 0.0153, "mean_absolute_difference_as_percent_of_the_mean_size": 5.1, "mean_absolute_difference_in_changes_between_members_as_percent_of_their_mean_size": 3.7}}}, {"quantity": "the gap, in eV", "methods_and_checks": ["Plane-wave PAW DFT in VASP, for free-standing layers with static nuclei, each in its method's own structure. Any values in HSE06 or the RPA are instead single points on the r²SCAN+rVV10 structures. Each layer's type of structure is assumed, and it may never have been made in that form. The cell is hexagonal, with 5 atoms. In the polar form the planes are stacked as AbBcA from the bottom, so that the lower metal is fourfold and the upper one sixfold, and reversal swaps those. The polar shift is the middle anion's height over the metals' mean. A metal counts as sixfold if its second distance to that anion is under 1.38 times its first, unless both metals' are over 1.3 times and they have slid over 0.3 of the lattice constant from the stacking AbCaB. The barrier is the top of the path over the polar form, with that form's lattice held. Polarisations, energies and gaps weren't checked against measurements. r²SCAN+rVV10's polar displacements are 21% off those measured in bulk crystals."], "members": [{"member": "AlGaS₂Se (S–Al–Se–Ga–S from the bottom)", "note": "In r²SCAN+rVV10, r²SCAN, PBEsol and LDA another form lies lower. Its two polarities differ, and r²SCAN+rVV10's barrier back is 355 meV. In r²SCAN+rVV10 and PBEsol its energies are single points with 18×18 k-points, which is finer than in most cases. Its own record lists a doubt.", "r²SCAN+rVV10": 1.32, "r²SCAN": 1.349, "PBEsol": 0.921, "PBEsol with spin–orbit coupling": 0.785, "LDA": 0.867, "HSE06": 1.776}, {"member": "AlInS₂Se (S–Al–Se–In–S from the bottom)", "note": "In r²SCAN+rVV10, r²SCAN, PBEsol and LDA another form lies lower. In PBEsol and LDA its path has a deeper well, and so a climb that is greater than the barrier. Its two polarities differ, and r²SCAN+rVV10's barrier back is 38 meV.", "r²SCAN+rVV10": 1.626, "r²SCAN": 1.608, "PBEsol": 1.055, "PBEsol with spin–orbit coupling": 0.933, "LDA": 1.054, "HSE06": 1.944}, {"member": "Al₂S₂Se (S–Al–Se–Al–S from the bottom)", "note": "In r²SCAN+rVV10, r²SCAN, PBEsol and LDA another form lies lower. In PBEsol and LDA its path has a deeper well, and so a climb that is greater than the barrier.", "r²SCAN+rVV10": 1.781, "r²SCAN": 1.816, "PBEsol": 1.342, "PBEsol with spin–orbit coupling": 1.211, "LDA": 1.289, "HSE06": 2.191}], "agreement": {"margin": 0.02, "all methods": {"on_each_member's_sign": {"agree": 3, "disagree": 0}, "on_each_pair's_order": {"agree": 3, "disagree": 0}}, "r²SCAN against r²SCAN+rVV10": {"on_each_member's_sign": {"agree": 3, "disagree": 0}, "on_each_pair's_order": {"agree": 3, "disagree": 0}, "mean_difference": 0.0153, "mean_absolute_difference_as_percent_of_the_mean_size": 1.7, "mean_absolute_difference_in_changes_between_members_as_percent_of_their_mean_size": 11.5}, "PBEsol against r²SCAN+rVV10": {"on_each_member's_sign": {"agree": 3, "disagree": 0}, "on_each_pair's_order": {"agree": 3, "disagree": 0}, "mean_difference": -0.47, "mean_absolute_difference_as_percent_of_the_mean_size": 29.8, "mean_absolute_difference_in_changes_between_members_as_percent_of_their_mean_size": 37.3}, "PBEsol with spin–orbit coupling against r²SCAN+rVV10": {"on_each_member's_sign": {"agree": 3, "disagree": 0}, "on_each_pair's_order": {"agree": 3, "disagree": 0}, "mean_difference": -0.599, "mean_absolute_difference_as_percent_of_the_mean_size": 38.0, "mean_absolute_difference_in_changes_between_members_as_percent_of_their_mean_size": 34.3}, "LDA against r²SCAN+rVV10": {"on_each_member's_sign": {"agree": 3, "disagree": 0}, "on_each_pair's_order": {"agree": 3, "disagree": 0}, "mean_difference": -0.506, "mean_absolute_difference_as_percent_of_the_mean_size": 32.1, "mean_absolute_difference_in_changes_between_members_as_percent_of_their_mean_size": 25.8}, "HSE06 against r²SCAN+rVV10": {"on_each_member's_sign": {"agree": 3, "disagree": 0}, "on_each_pair's_order": {"agree": 3, "disagree": 0}, "mean_difference": 0.395, "mean_absolute_difference_as_percent_of_the_mean_size": 25.0, "mean_absolute_difference_in_changes_between_members_as_percent_of_their_mean_size": 29.9}}}]}